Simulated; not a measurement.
{"formula": "Sr2CaAs2", "space_group": "Ibam", "property": "band gap under pressure", "method": {"name": "r²SCAN+rVV10, from cells of slightly less and more volume with the shape and atoms relaxed, at 0 K", "program": "dft", "known_error": "In our tests of r²SCAN on nine mostly stiff crystals without moments, the gap's dE/d ln V was on average 1.0 eV from the measured one and its dE/dP 7 meV per GPa, though a soft crystal's error per GPa can be many times that."}, "notes": ["The remaining notes are on the crystal's structure and ground state.", "The gap in r²SCAN+rVV10 is typically 20 to 30% too narrow, by our tests."], "caution": "The crystal's structure or ground state is in some doubt; see the notes after the results.", "structure": {"cell": {"a": 7.843, "b": 12.168, "c": 6.66}, "sites": [["Sr", "8j", 0.1412, 0.3538, 0], ["Ca", "4a", 0, 0, 0.25], ["As", "8j", 0.2485, 0.1109, 0]], "relaxed_in": "r²SCAN+rVV10", "starting_structure": "a calculated one from the Alexandria database"}, "values": {"gap_slope_with_pressure_meV_per_GPa": 62.8, "gap_slope_with_log_volume_eV": -2.39, "least_direct_gap_slope_with_log_volume_eV": 2.29, "hydrostatic_bulk_modulus_GPa": 38.1}, "ground_state": {"method": "r²SCAN+rVV10", "program": "dft", "energy_above_hull_meV_per_atom": 56, "band_gap_eV": 1.49, "magnetic_order": "none"}, "notes_on_the_results": {"notes": ["With 2% less and more volume (steps of 0.02 in ln V), and the shape and atoms relaxed, the pressure changes by +0.80 and −0.73 GPa, which is a bulk modulus of 38.1 GPa. Each 1% of volume changes a by 0.30%, b by 0.21% and c by 0.49%.", "The r²SCAN+rVV10 gap changes by +47 meV when squeezed and by −48 meV when stretched, so dE/d ln V is −2.39 eV and dE/dP is 62.8 meV per GPa.", "The least direct gap changes by −47 meV when squeezed and by +45 meV when stretched, so its dE/d ln V is 2.29 eV and its dE/dP is −60.2 meV per GPa.", "The remaining notes are on the crystal's structure and ground state.", "Learned potentials relaxed some other structures of this formula and put them higher, and DFT didn't calculate them, so one may still be lower."]}, "run_times": {"this_property": ["r²SCAN+rVV10 relaxation in a fixed cell, 6 runs (10 atoms, 135 k-points): from 9 s (1 step) to 17 s (4 steps) on 16 vCPUs (AMD EPYC), summing to 71 s.", "r²SCAN+rVV10 single point with band energies, 3 runs (10 atoms, 32 k-points, bands at 38 k-points): 20 to 23 s each on 4 vCPUs (AMD EPYC), summing to 64 s.", "Together these used 23 vCPU-minutes."]}}